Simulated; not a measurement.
{"formula": "HgZn2Se3", "space_group": "Cc", "property": "point defect", "of": {"defect": "interstitial H"}, "method": {"name": "r²SCAN+rVV10 supercell at one k-point, searched from several starting structures in PBEsol, corrected for its size, and set against HSE06's band edges", "program": "VASP 6.6.1, with our DFT code for the band edges and the permittivity, and pydefect 0.10.1 for the correction", "known_error": "Hydrogen's levels were 0.07 eV from measured ones on average in eight semiconductors; formation energies were 0.5 eV off for Schottky and Frenkel pairs, nearly all in halides, and a like calculation of neutral oxygen vacancies was 0.8 eV off."}, "notes": ["Charges from +1 to −1 were calculated, in a supercell of 48 atoms whose images lie 10.8 Å apart. There, at one mean-value k-point, away from Γ, VASP relaxed eleven defect structures with PBEsol, and then, with r²SCAN+rVV10, the best at each charge that the defect held. A relaxation stops, often at its first step in the second functional, once it is predicted to gain under 4 meV more in the first or 8 meV in the second, and that gain is counted. One that runs out of steps may have up to 50 meV left. The size correction (after Kumagai and Oba) uses a static permittivity of 12.6 to 13.4 by axis.", "H₂ is taken as no richer than at 1000 K and 1 bar, and all else is at 0 K.", "Only its likeliest places were calculated, so a lower one may have been missed. Only the nearest neighbours are listed, so longer bonds may be left out.", "The remaining notes are on the crystal's structure and ground state.", "Without spin–orbit coupling, a narrow gap in r²SCAN+rVV10 of a compound of Sb, Te, Hg or Tl can be too wide as well as too narrow.", "With spin–orbit coupling a gap in r²SCAN+rVV10 is usually too narrow, so it needn't be nearer the real one than the gap without."], "values": {"host_band_gap_eV": 1.44, "stable_charges": [1, 0], "transition_levels": [{"charges": "+1/0", "above_valence_band_eV": 1.43, "below_conduction_band_eV": 0.01, "kind": "shallow donor"}], "formation_energy_with_fermi_level_at_valence_band_top_eV": {"+1": 0.63, "0": 2.06, "-1": 3.75}, "formation_energy_with_fermi_level_in_mid_gap_eV": 1.34, "growth_for_these_energies": {"favours_the_defect": "most", "chemical_potentials_from_elements_at_0_K_eV": {"H": -0.71}, "in_equilibrium_with": ["H₂ gas at 1000 K and 1 bar"]}}, "structure": {"cell": {"a": 7.094, "b": 12.335, "c": 7.073, "beta": 109.09}, "sites": [["Hg", "4a", 0, 0.0873, 0], ["Zn", "4a", 0.0025, 0.417, 0.0037], ["Zn", "4a", 0.0034, 0.2545, 0.5056], ["Se", "4a", 0.1055, 0.4184, 0.3698], ["Se", "4a", 0.1379, 0.2629, 0.8726], ["Se", "4a", 0.1405, 0.0947, 0.3961]], "relaxed_in": "r²SCAN+rVV10", "starting_structure": "a calculated one from the Alexandria database"}, "ground_state": {"method": "r²SCAN+rVV10", "program": "our DFT code", "energy_above_hull_meV_per_atom": 15, "magnetic_order": "none"}, "notes_on_the_results": {"notes": ["Aligned by the mean electrostatic potential, HSE06's valence-band top lies 0.29 eV below r²SCAN+rVV10's, and its conduction-band bottom 0.28 eV above r²SCAN+rVV10's, whose gap is 0.87 eV with the supercell's settings. These values leave out spin–orbit coupling, which narrows the ground state's gap by 0.11 eV. Unless it is said below, a deep level stays put while those edges move, so its depth changes by that edge's shift.", "The level (+1/0) is shallow: no deeper state of its electron was found by a search that began in PBEsol, and a hydrogen-like model with a calculated band mass of 0.099 free-electron masses binds it by under 0.01 eV. No negative state was found to be stable in the gap (though the crossing (+1/−1) lies only 0.12 eV inside the conduction band).", "At a charge of +1, it has 1 Se at 1.49 Å.", "At a charge of −1 it or the atoms near it can rearrange, but the best such structure that was found misses being stable by 0.26 eV where it comes nearest: it has 1 Zn at 1.74 Å and 1 Hg at 1.98 Å."]}, "run_times": {"this_property": ["Our DFT code, r²SCAN single point, 2 runs (12 atoms): 14 s (36 k-points) and 34 s (135 k-points) on 4 vCPUs (AMD EPYC).", "Our DFT code, r²SCAN single point with band energies (12 atoms, 100 k-points, bands at 150 k-points): 22 s on 16 vCPUs (AMD EPYC).", "Our DFT code, r²SCAN single point with band energies, 2 runs (12 atoms): 22 s (4×4×4 k-mesh, bands at 4 k-points) and 26 s (100 k-points, bands at 5 k-points) on 4 vCPUs (AMD EPYC).", "Our DFT code, HSE06 single point (12 atoms, 4×4×4 k-mesh): 2.6 min on 16 vCPUs (AMD EPYC).", "Our DFT code, r²SCAN DFPT Γ-point phonons, permittivity and Born charges with their ground state (12 atoms, 100 k-points, further k-points of its own for the field's response): 3.1 min on 16 vCPUs (AMD EPYC).", "pydefect, finite-size charge corrections, 15 runs: 2 to 4 s each on 4 vCPUs, summing to 34 s.", "Its runs, timed or not, include those on the perfect crystal, and any on an element, but not those behind its hull of competing phases."]}}